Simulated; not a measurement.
{"series": "Al(C2H5)2F* → Al(C2H5)2* + F*, on the clean faces of conductors", "what_changes": "the face", "about": "These values are gathered from the members' own records, and the series may have further members that aren't given here. A pair of members is compared in the methods that have both. The methods disagree on it if two put it in opposite orders, each by more than any stated margin, and it's otherwise too close to tell if one is within that margin. Signs are counted likewise. A percentage is null where the mean size is within the margin. Agreement between methods doesn't show that they're right.", "quantities": [{"quantity": "the reaction's energy, in eV", "methods_and_checks": ["Plane-wave PAW DFT. rev-vdW-DF2 made the structures and vibrations, from starts that learned potentials proposed, and r²SCAN+rVV10, optB88-vdW and RPBE are single points on those structures. optB88-vdW is close kin to rev-vdW-DF2, so their agreement shows little, and RPBE has no dispersion, so it binds large fragments too weakly. A star marks what is adsorbed. Each fragment is alone in its cell on a clean face, where a film that grows is crowded and rough. Energies are electronic, with no zero-point energy unless they say so. Against 9 binding energies of H, O and small molecules on Ru, Rh and Ir, derived from measurements, the mean absolute error was 0.33 eV (29% of the mean size) in rev-vdW-DF2, 0.49 (43%) in r²SCAN+rVV10, 0.33 (29%) in optB88-vdW and 0.29 (25%) in RPBE. In rev-vdW-DF2, all of them were too strong. RPBE's error is mostly that of NH₃ and two alkanes, which it binds too weakly or not at all. In rev-vdW-DF2, 7 differences between them of over 0.2 eV (0.61 on average) were 25% off, and 100% had the right sign. So rev-vdW-DF2 missed our pass mark (0.2 eV and 25%, with differences under 50% off and 85% right in sign). Trends between faces are barely tested. No measured case had a halogen, a precursor or a large ligand, or was on Mo or a compound. In all 26 whole reactions that were checked against tabulated enthalpies (of metal halides, carbonyls and RuO₄), all four methods put the way from the gaseous precursor to the film too far uphill, by a mean 1.6 to 1.9 eV a molecule (47% to 57% of the mean size). Their spread doesn't show this error, and how it's shared among the steps is unknown."], "members": [{"member": "Al₃Ta(110)", "rev-vdW-DF2": 0.65, "r²SCAN+rVV10": 0.81, "optB88-vdW": 0.65, "RPBE": 0.49}, {"member": "Al₃Ti(110)", "rev-vdW-DF2": 0.27, "r²SCAN+rVV10": 0.29, "optB88-vdW": 0.3, "RPBE": 0.19}, {"member": "CoAl(110)", "rev-vdW-DF2": 0.63, "r²SCAN+rVV10": 0.53, "optB88-vdW": 0.65, "RPBE": 0.6}, {"member": "IrAl(110)", "rev-vdW-DF2": 0.96, "r²SCAN+rVV10": 1.05, "optB88-vdW": 0.95, "RPBE": 0.78}, {"member": "NiAl(100)", "rev-vdW-DF2": -0.11, "r²SCAN+rVV10": -0.06, "optB88-vdW": -0.11, "RPBE": -0.25}, {"member": "NiAl(110)", "rev-vdW-DF2": 0.58, "r²SCAN+rVV10": 0.63, "optB88-vdW": 0.62, "RPBE": 0.44}, {"member": "Ni₂Al₃(10-11)", "rev-vdW-DF2": 0.07, "r²SCAN+rVV10": -0.03, "optB88-vdW": 0.17, "RPBE": 0.11}, {"member": "RhAl(110)", "rev-vdW-DF2": 0.83, "r²SCAN+rVV10": 0.87, "optB88-vdW": 0.83, "RPBE": 0.67}, {"member": "RuAl(100)", "rev-vdW-DF2": 0.79, "r²SCAN+rVV10": 1.0, "optB88-vdW": 0.78, "RPBE": 0.61}, {"member": "RuAl(110)", "rev-vdW-DF2": 0.58, "r²SCAN+rVV10": 0.63, "optB88-vdW": 0.57, "RPBE": 0.47}], "agreement": {"margin": 0.05, "all methods but RPBE": {"on_each_member's_sign": {"agree": 9, "disagree": 0, "too_close_to_tell": 1}, "on_each_pair's_order": {"agree": 37, "disagree": 1, "too_close_to_tell": 7}}, "all methods": {"on_each_member's_sign": {"agree": 9, "disagree": 0, "too_close_to_tell": 1}, "on_each_pair's_order": {"agree": 35, "disagree": 4, "too_close_to_tell": 6}}, "r²SCAN+rVV10 against rev-vdW-DF2": {"on_each_member's_sign": {"agree": 9, "disagree": 0, "too_close_to_tell": 1}, "on_each_pair's_order": {"agree": 38, "disagree": 0, "too_close_to_tell": 7}, "mean_difference": 0.047, "mean_absolute_difference_as_percent_of_the_mean_size": 15.9, "mean_absolute_difference_in_changes_between_members_as_percent_of_their_mean_size": 28.0}, "optB88-vdW against rev-vdW-DF2": {"on_each_member's_sign": {"agree": 10, "disagree": 0}, "on_each_pair's_order": {"agree": 39, "disagree": 0, "too_close_to_tell": 6}, "mean_difference": 0.016, "mean_absolute_difference_as_percent_of_the_mean_size": 4.0, "mean_absolute_difference_in_changes_between_members_as_percent_of_their_mean_size": 9.0}, "RPBE against rev-vdW-DF2": {"on_each_member's_sign": {"agree": 10, "disagree": 0}, "on_each_pair's_order": {"agree": 37, "disagree": 0, "too_close_to_tell": 8}, "mean_difference": -0.114, "mean_absolute_difference_as_percent_of_the_mean_size": 22.3, "mean_absolute_difference_in_changes_between_members_as_percent_of_their_mean_size": 20.1}}}, {"quantity": "the barrier, as the rise from the reactants to the highest of them, the top and the products, in eV", "methods_and_checks": ["Plane-wave PAW DFT. rev-vdW-DF2 made the structures and vibrations, from starts that learned potentials proposed, and r²SCAN+rVV10, optB88-vdW and RPBE are single points on those structures. optB88-vdW is close kin to rev-vdW-DF2, so their agreement shows little, and RPBE has no dispersion, so it binds large fragments too weakly. A star marks what is adsorbed. Each fragment is alone in its cell on a clean face, where a film that grows is crowded and rough. Energies are electronic, with no zero-point energy unless they say so. Against 15 barriers of small molecules on Ru, Rh, Ir and NiAl, derived from measurements (three are those of functionals that match molecular beams, one of them RPBE), the mean absolute error was 0.41 eV (46% of the mean size) in rev-vdW-DF2, 0.50 (55%) in r²SCAN+rVV10, 0.35 (39%) in optB88-vdW and 0.16 (18%) in RPBE. On average rev-vdW-DF2 put the 7 from the gas 0.56 eV (77%) too low, the 5 splittings on the surface 0.29 eV (31%) too low and the 3 recombinations 0.28 eV (22%) too high. In rev-vdW-DF2, 29 differences between them of over 0.2 eV (0.87 on average) were 58% off, and 86% had the right sign. So rev-vdW-DF2 missed our pass mark (0.2 eV and 25%, with differences under 50% off and 85% right in sign). RPBE met it. Trends between faces are barely tested. No measured case had a halogen, a precursor or a large ligand, or was on Mo or a silicide. In all 26 whole reactions that were checked against tabulated enthalpies (of metal halides, carbonyls and RuO₄), all four methods put the way from the gaseous precursor to the film too far uphill, by a mean 1.6 to 1.9 eV a molecule (47% to 57% of the mean size). Their spread doesn't show this error, and how it's shared among the steps is unknown."], "members": [{"member": "Al₃Ta(110)", "rev-vdW-DF2": 0.66, "r²SCAN+rVV10": 0.81, "optB88-vdW": 0.68, "RPBE": 0.62}, {"member": "Al₃Ti(110)", "r²SCAN+rVV10": 0.59, "optB88-vdW": 0.54, "RPBE": 0.45}, {"member": "CoAl(110)", "note": "Further bonds part past its top.", "rev-vdW-DF2": 0.66, "r²SCAN+rVV10": 0.6, "optB88-vdW": 0.69, "RPBE": 0.66}, {"member": "D0₂₃-ZrAl₃(110)", "rev-vdW-DF2": 0.41, "optB88-vdW": 0.43, "RPBE": 0.42}, {"member": "IrAl(110)", "rev-vdW-DF2": 1.09, "r²SCAN+rVV10": 1.36, "optB88-vdW": 0.96, "RPBE": 0.81}, {"member": "NiAl(100)", "rev-vdW-DF2": 0.41, "r²SCAN+rVV10": 0.53, "optB88-vdW": 0.38, "RPBE": 0.35}, {"member": "NiAl(110)", "rev-vdW-DF2": 0.58, "r²SCAN+rVV10": 0.63, "optB88-vdW": 0.62, "RPBE": 0.44}, {"member": "Ni₂Al₃(10-11)", "rev-vdW-DF2": 0.55, "r²SCAN+rVV10": 0.55, "optB88-vdW": 0.62, "RPBE": 0.58}, {"member": "RhAl(110)", "rev-vdW-DF2": 0.87, "r²SCAN+rVV10": 1.08, "optB88-vdW": 0.83, "RPBE": 0.67}, {"member": "RuAl(100)", "rev-vdW-DF2": 1.0, "r²SCAN+rVV10": 1.2, "optB88-vdW": 0.98, "RPBE": 0.89}, {"member": "RuAl(110)", "rev-vdW-DF2": 0.58, "r²SCAN+rVV10": 0.63, "optB88-vdW": 0.57, "RPBE": 0.47}, {"member": "γ-TiAl(110)", "rev-vdW-DF2": 0.5, "r²SCAN+rVV10": 0.6, "RPBE": 0.43}]}]}